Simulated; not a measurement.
{"material": "amorphous Si₀.₉P₀.₁O₁.₇₆N₀.₂ on GaN", "family": "amorphous insulators on GaN and silicon carbide", "design": {"channel": "GaN", "host": "Si", "guest": "P", "share": 0.1, "nitrogen": 0.1}, "what": "one periodic stack of amorphous Si₀.₉P₀.₁O₁.₇₆N₀.₂ and GaN(0001), with two interfaces", "formula": "Ga120H18N128O81P4Si37", "method": "Quenched from the melt with the learned potential PET-MAD, and partly relaxed in r²SCAN with the channel's inner planes held. The barriers use this stack's line-up, HSE06 edges for the channel, and dielectric-dependent PBE0 edges for the vibrating glass. The channel is two mirrored halves, whose backs are capped with hydrogen and face each other across a gap.", "check_against_measurements": {"summary": "Barriers for holes were compared with 18 photoemission values from three groups, mostly of simple oxides on GaN. A change of insulator within one group's values was 0.63 eV off, against 1.03 eV for predicting no change, but among the metal oxides alone it was hardly better than predicting no change. Barriers for electrons failed the same check (1.6 eV off, no better than no change), and oxynitrides, the interface's own dipole and the other properties are unchecked.", "properties": {"barrier for holes": {"bar": "missed, with an error in a change of 0.63 eV, where 0.5 was allowed and predicting no change gives 1.03", "least_change_taken_as_resolved": "0.65 eV"}}, "failed": {"barrier for electrons": "an error in a change of 1.63 eV, against a bar of 0.50 and 1.60 for predicting no change"}}, "known_limit": "Against 12 measured cases on GaN and SiC, ten of this method's conduction edges were within about 0.8 eV, as often high as low. MgO's was about 3 eV too low, and that of an oxide of Al and Ti 1.5 eV too high. So a change in the barrier for electrons between insulators was no better than predicting none.", "caveats": ["By our own rule, a cell is partly crystallised if its cations' strongest Bragg peak is over half a perfect crystal's. Glassy ones have 0.15 to 0.4 of it, and some lie between.", "The hybrid's gaps of these glasses can miss those of real films by about 2 eV either way. Silica's is 9.9 eV against a measured 8.9 (Afanas'ev and Stesmans, 2000), and MgO's barriers on GaN are 2.3 eV for holes and 0.1 for electrons, against a measured 1.2 and 2.8 (Supardan and colleagues, 2019)."], "against_photoemission": "This very pair wasn't compared. In the check's SiO₂ on GaN, the barrier for holes is within 0.1 eV of the median of 2 series of measurements (whose values span 1.2 eV). Nitrogen moves the valence edge, and this design may miss by another amount.", "quench_ps": 13.8, "partly_crystallised": false, "strongest_bragg_peak_of_the_cations": 0.19, "barriers_ev": {"electrons": 3.428, "holes": 1.91}, "r2scan_gap_at_one_k_point_ev": 2.046, "largest_force_left_ev_angstrom": 0.055, "structure_from_learned_potential": {"lattice_angstrom": [[9.567, 5.524, 0.0], [-9.567, 5.524, 0.0], [0.0, 0.0, 47.584]], "sites_fractional": [["Ga", 0.0042, 0.4895, 0.5917], ["Ga", 0.1644, 0.8391, 0.5893], ["Ga", 0.0006, 0.0049, 0.5887], ["Ga", 0.1695, 0.3387, 0.59], ["Ga", 0.3285, 0.6661, 0.5857], ["Ga", 0.3341, 0.1701, 0.5857], ["Ga", 0.5057, 0.5023, 0.5876], ["Ga", 0.6662, 0.8387, 0.5905], ["Ga", 0.4898, 0.9938, 0.5915], ["Ga", 0.6616, 0.3253, 0.5907], ["Ga", 0.8397, 0.6712, 0.5925], ["Ga", 0.8333, 0.1712, 0.5894], ["N", 0.1626, 0.6703, 0.5772], ["N", 0.3303, 0.0001, 0.5758], ["N", 0.1661, 0.1704, 0.5751], ["N", 0.3371, 0.5041, 0.5758], ["N", 0.4965, 0.8312, 0.5756], ["N", 0.5048, 0.3361, 0.5742], ["N", 0.6729, 0.6722, 0.5779], ["N", 0.8326, 0.0033, 0.5765], ["N", 0.6587, 0.1571, 0.5762], ["N", 0.8364, 0.4982, 0.5798], ["N", 1.0, 0.8354, 0.5756], ["N", 0.0028, 0.3302, 0.5744], ["Ga", 0.165, 0.667, 0.5351], ["Ga", 0.3336, 0.9996, 0.5348], ["Ga", 0.1658, 0.1672, 0.5346], ["Ga", 0.3333, 0.4995, 0.5345], ["Ga", 0.5006, 0.8342, 0.5348], ["Ga", 0.5016, 0.3337, 0.5341], ["Ga", 0.6686, 0.6683, 0.5358], ["Ga", 0.8333, 0.0011, 0.5354], ["Ga", 0.6655, 0.165, 0.5355], ["Ga", 0.8338, 0.4996, 0.5367], ["Ga", 0.9998, 0.8335, 0.535], ["Ga", 0.0003, 0.3327, 0.5346], ["N", 0.0, 0.5, 0.5216], ["N", 0.1667, 0.8333, 0.5216], ["N", 0.0, 0.0, 0.5216], ["N", 0.1667, 0.3333, 0.5216], ["N", 0.3333, 0.6667, 0.5216], ["N", 0.3333, 0.1667, 0.5216], ["N", 0.5, 0.5, 0.5216], ["N", 0.6667, 0.8333, 0.5216], ["N", 0.5, 0.0, 0.5216], ["N", 0.6667, 0.3333, 0.5216], ["N", 0.8333, 0.6667, 0.5216], ["N", 0.8333, 0.1667, 0.5216], ["Ga", 0.0, 0.5, 0.4805], ["Ga", 0.1667, 0.8333, 0.4805], ["Ga", 0.0, 0.0, 0.4805], ["Ga", 0.1667, 0.3333, 0.4805], ["Ga", 0.3333, 0.6667, 0.4805], ["Ga", 0.3333, 0.1667, 0.4805], ["Ga", 0.5, 0.5, 0.4805], ["Ga", 0.6667, 0.8333, 0.4805], ["Ga", 0.5, 0.0, 0.4805], ["Ga", 0.6667, 0.3333, 0.4805], ["Ga", 0.8333, 0.6667, 0.4805], ["Ga", 0.8333, 0.1667, 0.4805], ["N", 0.1667, 0.6667, 0.467], ["N", 0.3333, 1.0, 0.467], ["N", 0.1667, 0.1667, 0.467], ["N", 0.3333, 0.5, 0.467], ["N", 0.5, 0.8333, 0.467], ["N", 0.5, 0.3333, 0.467], ["N", 0.6667, 0.6667, 0.467], ["N", 0.8333, 1.0, 0.467], ["N", 0.6667, 0.1667, 0.467], ["N", 0.8333, 0.5, 0.467], ["N", 0.0, 0.8333, 0.467], ["N", 1.0, 0.3333, 0.467], ["Ga", 0.1667, 0.6667, 0.4259], ["Ga", 0.3333, 1.0, 0.4259], ["Ga", 0.1667, 0.1667, 0.4259], ["Ga", 0.3333, 0.5, 0.4259], ["Ga", 0.5, 0.8333, 0.4259], ["Ga", 0.5, 0.3333, 0.4259], ["Ga", 0.6667, 0.6667, 0.4259], ["Ga", 0.8333, 1.0, 0.4259], ["Ga", 0.6667, 0.1667, 0.4259], ["Ga", 0.8333, 0.5, 0.4259], ["Ga", 0.0, 0.8333, 0.4259], ["Ga", 1.0, 0.3333, 0.4259], ["N", 0.0, 0.5, 0.4124], ["N", 0.1667, 0.8333, 0.4124], ["N", 0.0, 0.0, 0.4124], ["N", 0.1667, 0.3333, 0.4124], ["N", 0.3333, 0.6667, 0.4124], ["N", 0.3333, 0.1667, 0.4124], ["N", 0.5, 0.5, 0.4124], ["N", 0.6667, 0.8333, 0.4124], ["N", 0.5, 0.0, 0.4124], ["N", 0.6667, 0.3333, 0.4124], ["N", 0.8333, 0.6667, 0.4124], ["N", 0.8333, 0.1667, 0.4124], ["Ga", 0.0, 0.5, 0.3713], ["Ga", 0.1667, 0.8333, 0.3713], ["Ga", 0.0, 0.0, 0.3713], ["Ga", 0.1667, 0.3333, 0.3713], ["Ga", 0.3333, 0.6667, 0.3713], ["Ga", 0.3333, 0.1667, 0.3713], ["Ga", 0.5, 0.5, 0.3713], ["Ga", 0.6667, 0.8333, 0.3713], ["Ga", 0.5, 0.0, 0.3713], ["Ga", 0.6667, 0.3333, 0.3713], ["Ga", 0.8333, 0.6667, 0.3713], ["Ga", 0.8333, 0.1667, 0.3713], ["N", 0.1667, 0.6667, 0.3579], ["N", 0.3333, 1.0, 0.3579], ["N", 0.1667, 0.1667, 0.3579], ["N", 0.3333, 0.5, 0.3579], ["N", 0.5, 0.8333, 0.3579], ["N", 0.5, 0.3333, 0.3579], ["N", 0.6667, 0.6667, 0.3579], ["N", 0.8333, 1.0, 0.3579], ["N", 0.6667, 0.1667, 0.3579], ["N", 0.8333, 0.5, 0.3579], ["N", 0.0, 0.8333, 0.3579], ["N", 1.0, 0.3333, 0.3579], ["H", 0.3333, 1.0, 0.3364], ["H", 0.1667, 0.1667, 0.3364], ["H", 0.3333, 0.5, 0.3364], ["H", 0.5, 0.8333, 0.3364], ["H", 0.6667, 0.6667, 0.3364], ["H", 0.6667, 0.1667, 0.3364], ["H", 0.8333, 0.5, 0.3364], ["H", 0.0, 0.8333, 0.3364], ["H", 1.0, 0.3333, 0.3364], ["Ga", 0.0012, 0.4944, 0.0025], ["Ga", 0.1716, 0.8298, 0.0006], ["Ga", 0.0106, 0.9995, 0.9987], ["Ga", 0.1668, 0.3288, 0.9987], ["Ga", 0.337, 0.6648, 0.004], ["Ga", 0.3359, 0.1676, 0.0016], ["Ga", 0.5, 0.4981, 0.0011], ["Ga", 0.668, 0.8298, 0.9997], ["Ga", 0.4946, 0.9958, 0.0011], ["Ga", 0.6678, 0.3319, 0.9995], ["Ga", 0.8384, 0.6723, 0.9985], ["Ga", 0.8397, 0.1626, 0.9964], ["N", 0.1701, 0.6653, 0.0144], ["N", 0.3303, 0.0008, 0.0151], ["N", 0.1702, 0.1668, 0.0143], ["N", 0.3317, 0.494, 0.0143], ["N", 0.505, 0.8351, 0.0145], ["N", 0.5021, 0.3333, 0.0137], ["N", 0.6688, 0.664, 0.0133], ["N", 0.8379, 0.9949, 0.0114], ["N", 0.6697, 0.1633, 0.0113], ["N", 0.8336, 0.5009, 0.0123], ["N", 0.0057, 0.8317, 0.014], ["N", 0.0003, 0.3261, 0.0135], ["Ga", 0.1669, 0.6671, 0.0553], ["Ga", 0.3324, 0.0001, 0.0554], ["Ga", 0.1667, 0.1666, 0.0546], ["Ga", 0.3324, 0.4977, 0.055], ["Ga", 0.5017, 0.8343, 0.0551], ["Ga", 0.5003, 0.3334, 0.0548], ["Ga", 0.6676, 0.6667, 0.0543], ["Ga", 0.8344, 0.9996, 0.0533], ["Ga", 0.6682, 0.1664, 0.0535], ["Ga", 0.8329, 0.5009, 0.054], ["Ga", 0.0007, 0.8336, 0.0544], ["Ga", 0.0001, 0.3311, 0.0543], ["N", 0.0, 0.5, 0.068], ["N", 0.1667, 0.8333, 0.068], ["N", 0.0, 0.0, 0.068], ["N", 0.1667, 0.3333, 0.068], ["N", 0.3333, 0.6667, 0.068], ["N", 0.3333, 0.1667, 0.068], ["N", 0.5, 0.5, 0.068], ["N", 0.6667, 0.8333, 0.068], ["N", 0.5, 0.0, 0.068], ["N", 0.6667, 0.3333, 0.068], ["N", 0.8333, 0.6667, 0.068], ["N", 0.8333, 0.1667, 0.068], ["Ga", 0.0, 0.5, 0.1092], ["Ga", 0.1667, 0.8333, 0.1092], ["Ga", 0.0, 0.0, 0.1092], ["Ga", 0.1667, 0.3333, 0.1092], ["Ga", 0.3333, 0.6667, 0.1092], ["Ga", 0.3333, 0.1667, 0.1092], ["Ga", 0.5, 0.5, 0.1092], ["Ga", 0.6667, 0.8333, 0.1092], ["Ga", 0.5, 0.0, 0.1092], ["Ga", 0.6667, 0.3333, 0.1092], ["Ga", 0.8333, 0.6667, 0.1092], ["Ga", 0.8333, 0.1667, 0.1092], ["N", 0.1667, 0.6667, 0.1226], ["N", 0.3333, 1.0, 0.1226], ["N", 0.1667, 0.1667, 0.1226], ["N", 0.3333, 0.5, 0.1226], ["N", 0.5, 0.8333, 0.1226], ["N", 0.5, 0.3333, 0.1226], ["N", 0.6667, 0.6667, 0.1226], ["N", 0.8333, 1.0, 0.1226], ["N", 0.6667, 0.1667, 0.1226], ["N", 0.8333, 0.5, 0.1226], ["N", 0.0, 0.8333, 0.1226], ["N", 1.0, 0.3333, 0.1226], ["Ga", 0.1667, 0.6667, 0.1637], ["Ga", 0.3333, 1.0, 0.1637], ["Ga", 0.1667, 0.1667, 0.1637], ["Ga", 0.3333, 0.5, 0.1637], ["Ga", 0.5, 0.8333, 0.1637], ["Ga", 0.5, 0.3333, 0.1637], ["Ga", 0.6667, 0.6667, 0.1637], ["Ga", 0.8333, 1.0, 0.1637], ["Ga", 0.6667, 0.1667, 0.1637], ["Ga", 0.8333, 0.5, 0.1637], ["Ga", 0.0, 0.8333, 0.1637], ["Ga", 1.0, 0.3333, 0.1637], ["N", 0.0, 0.5, 0.1772], ["N", 0.1667, 0.8333, 0.1772], ["N", 0.0, 0.0, 0.1772], ["N", 0.1667, 0.3333, 0.1772], ["N", 0.3333, 0.6667, 0.1772], ["N", 0.3333, 0.1667, 0.1772], ["N", 0.5, 0.5, 0.1772], ["N", 0.6667, 0.8333, 0.1772], ["N", 0.5, 0.0, 0.1772], ["N", 0.6667, 0.3333, 0.1772], ["N", 0.8333, 0.6667, 0.1772], ["N", 0.8333, 0.1667, 0.1772], ["Ga", 0.0, 0.5, 0.2183], ["Ga", 0.1667, 0.8333, 0.2183], ["Ga", 0.0, 0.0, 0.2183], ["Ga", 0.1667, 0.3333, 0.2183], ["Ga", 0.3333, 0.6667, 0.2183], ["Ga", 0.3333, 0.1667, 0.2183], ["Ga", 0.5, 0.5, 0.2183], ["Ga", 0.6667, 0.8333, 0.2183], ["Ga", 0.5, 0.0, 0.2183], ["Ga", 0.6667, 0.3333, 0.2183], ["Ga", 0.8333, 0.6667, 0.2183], ["Ga", 0.8333, 0.1667, 0.2183], ["N", 0.1667, 0.6667, 0.2318], ["N", 0.3333, 1.0, 0.2318], ["N", 0.1667, 0.1667, 0.2318], ["N", 0.3333, 0.5, 0.2318], ["N", 0.5, 0.8333, 0.2318], ["N", 0.5, 0.3333, 0.2318], ["N", 0.6667, 0.6667, 0.2318], ["N", 0.8333, 1.0, 0.2318], ["N", 0.6667, 0.1667, 0.2318], ["N", 0.8333, 0.5, 0.2318], ["N", 0.0, 0.8333, 0.2318], ["N", 1.0, 0.3333, 0.2318], ["H", 0.3333, 1.0, 0.2532], ["H", 0.1667, 0.1667, 0.2532], ["H", 0.3333, 0.5, 0.2532], ["H", 0.5, 0.8333, 0.2532], ["H", 0.6667, 0.6667, 0.2532], ["H", 0.6667, 0.1667, 0.2532], ["H", 0.8333, 0.5, 0.2532], ["H", 0.0, 0.8333, 0.2532], ["H", 1.0, 0.3333, 0.2532], ["O", 0.8955, 0.0203, 0.8577], ["O", 0.8773, 0.2168, 0.8329], ["O", 0.053, 0.846, 0.915], ["Si", 0.9216, 0.4221, 0.6916], ["Si", 0.7826, 0.1106, 0.9318], ["Si", 0.7087, 0.0985, 0.8294], ["Si", 0.1938, 0.1699, 0.9474], ["O", 0.1098, 0.7585, 0.9606], ["O", 0.5268, 0.3391, 0.8177], ["O", 0.6389, 0.4613, 0.6933], ["Si", 0.296, 0.5789, 0.8118], ["Si", 0.214, 0.971, 0.8381], ["N", 0.6963, 0.8091, 0.7676], ["P", 0.9184, 0.824, 0.8093], ["O", 0.2381, 0.3376, 0.6264], ["O", 0.5118, 0.8261, 0.6753], ["O", 0.571, 0.5654, 0.7921], ["Si", 0.3357, 0.0759, 0.705], ["Si", 0.4896, 0.185, 0.8062], ["N", 0.4102, 0.2472, 0.7172], ["O", 0.8079, 0.717, 0.8308], ["O", 0.1922, 0.6165, 0.9244], ["O", 0.3224, 0.6859, 0.8768], ["N", 0.7868, 0.2361, 0.9113], ["N", 0.3398, 0.4599, 0.8255], ["Si", 0.8137, 0.7583, 0.7537], ["O", 0.6276, 0.0215, 0.9467], ["O", 0.616, 0.2769, 0.8722], ["O", 0.4892, 0.5213, 0.9615], ["O", 0.1982, 0.3766, 0.7249], ["O", 0.9909, 0.8849, 0.676], ["O", 0.0121, 0.4798, 0.965], ["Si", 0.7369, 0.4849, 0.7205], ["O", 0.1221, 0.487, 0.62], ["P", 0.7885, 0.9666, 0.7848], ["Si", 0.1454, 0.4684, 0.6533], ["O", 0.0655, 0.8634, 0.8213], ["O", 0.5403, 0.3789, 0.9149], ["O", 0.8488, 0.6936, 0.8835], ["O", 0.0304, 0.1152, 0.7053], ["N", 0.6658, 0.048, 0.8646], ["O", 0.6322, 0.2747, 0.6275], ["Si", 0.9931, 0.1733, 0.8435], ["Si", 0.4736, 0.9882, 0.9386], ["O", 0.1586, 0.876, 0.6321], ["Si", 0.3487, 0.7146, 0.6804], ["N", 0.0873, 0.0067, 0.9615], ["O", 0.4476, 0.0534, 0.7243], ["O", 0.8807, 0.1535, 0.9592], ["Si", 0.511, 0.2678, 0.94], ["Si", 0.0647, 0.6024, 0.9433], ["P", 0.4874, 0.6539, 0.9529], ["O", 0.6865, 0.9685, 0.8091], ["O", 0.8591, 0.2541, 0.6242], ["O", 0.4471, 0.5152, 0.7037], ["O", 0.4985, 0.4633, 0.6258], ["O", 0.4793, 0.124, 0.9234], ["N", 0.9054, 0.9524, 0.8021], ["O", 0.2078, 0.6337, 0.8293], ["O", 0.8927, 0.5247, 0.7116], ["Si", 0.5688, 0.9229, 0.6472], ["Si", 0.5332, 0.6756, 0.777], ["O", 0.6349, 0.3224, 0.9619], ["O", 0.8677, 0.7396, 0.9616], ["Si", 0.5391, 0.3684, 0.8807], ["O", 0.0511, 0.5181, 0.6711], ["O", 0.3505, 0.1925, 0.6241], ["O", 0.6249, 0.7829, 0.9611], ["Si", 0.9825, 0.6997, 0.8971], ["O", 0.9449, 0.5826, 0.9211], ["Si", 0.7324, 0.6819, 0.8623], ["O", 0.4839, 0.1779, 0.7727], ["Si", 0.4708, 0.3879, 0.6957], ["Si", 0.214, 0.1894, 0.8795], ["Si", 0.3387, 0.5293, 0.724], ["O", 0.3113, 0.6502, 0.7117], ["O", 0.3632, 0.6606, 0.9658], ["O", 0.405, 0.8671, 0.9153], ["O", 0.343, 0.0515, 0.6716], ["O", 0.1765, 0.2919, 0.9613], ["O", 0.0878, 0.2008, 0.8155], ["Si", 0.5122, 0.2085, 0.7396], ["Si", 0.7339, 0.2367, 0.645], ["O", 0.6709, 0.3373, 0.7376], ["O", 0.915, 0.8691, 0.7307], ["O", 0.377, 0.2888, 0.8715], ["O", 0.0734, 0.6767, 0.8732], ["O", 0.7908, 0.9935, 0.9102], ["O", 0.3763, 0.3211, 0.6674], ["Si", 0.0707, 0.2777, 0.7032], ["O", 0.3597, 0.2116, 0.9584], ["O", 0.68, 0.792, 0.8702], ["O", 0.3241, 0.3142, 0.7846], ["O", 0.8378, 0.0878, 0.7662], ["O", 0.1771, 0.4594, 0.7899], ["O", 0.8986, 0.7393, 0.7814], ["O", 0.1136, 0.2487, 0.868], ["O", 0.8851, 0.7149, 0.63], ["Si", 0.3042, 0.9183, 0.6511], ["O", 0.1722, 0.0439, 0.8627], ["O", 0.3323, 0.0777, 0.817], ["O", 0.3081, 0.5881, 0.6582], ["O", 0.7354, 0.6053, 0.7398], ["O", 0.1759, 0.9867, 0.7157], ["O", 0.4235, 0.5886, 0.7527], ["O", 0.437, 0.7102, 0.7982], ["Si", 0.21, 0.3392, 0.8017], ["O", 0.6098, 0.52, 0.865], ["Si", 0.2201, 0.7181, 0.8578], ["Si", 0.7556, 0.9607, 0.8772], ["Si", 0.4519, 0.4237, 0.8065], ["O", 0.0034, 0.9964, 0.6268], ["O", 0.3928, 0.949, 0.9678], ["Si", 0.6838, 0.1878, 0.8849], ["Si", 0.9981, 0.8657, 0.6423], ["O", 0.1142, 0.3272, 0.6707], ["O", 0.2608, 0.7928, 0.6736], ["O", 0.4559, 0.6538, 0.9206], ["O", 0.6112, 0.1568, 0.8177], ["O", 0.6641, 0.0809, 0.6582], ["O", 0.9469, 0.312, 0.7099], ["O", 0.7871, 0.3371, 0.6721], ["P", 0.3668, 0.3292, 0.6354], ["Si", 0.0212, 0.8424, 0.9487], ["N", 0.4299, 0.9241, 0.6291], ["Si", 0.343, 0.7033, 0.9103], ["Si", 0.0253, 0.9656, 0.7064], ["O", 0.198, 0.1703, 0.9132], ["O", 0.281, 0.8812, 0.8503], ["O", 0.6517, 0.8719, 0.6273]]}, "structure_after_r2scan": {"lattice_angstrom": [[9.567, 5.524, 0.0], [-9.567, 5.524, 0.0], [0.0, 0.0, 47.584]], "sites_fractional": [["Ga", 0.0042, 0.4909, 0.5915], ["Ga", 0.1639, 0.8391, 0.5896], ["Ga", 0.0001, 0.0044, 0.5889], ["Ga", 0.1688, 0.3372, 0.5898], ["Ga", 0.3286, 0.6668, 0.5861], ["Ga", 0.3339, 0.1701, 0.586], ["Ga", 0.5048, 0.5021, 0.5878], ["Ga", 0.6657, 0.8394, 0.5906], ["Ga", 0.4893, 0.9936, 0.5917], ["Ga", 0.6614, 0.3251, 0.5908], ["Ga", 0.8392, 0.6712, 0.5925], ["Ga", 0.8328, 0.171, 0.5897], ["N", 0.1629, 0.6708, 0.5771], ["N", 0.3299, 0.0003, 0.576], ["N", 0.1659, 0.1696, 0.5751], ["N", 0.3362, 0.5042, 0.5759], ["N", 0.4961, 0.8316, 0.5757], ["N", 0.5045, 0.3361, 0.5744], ["N", 0.6719, 0.6723, 0.5781], ["N", 0.8326, 0.0034, 0.5765], ["N", 0.6588, 0.1574, 0.5762], ["N", 0.8358, 0.4983, 0.5797], ["N", 0.9998, 0.8354, 0.5757], ["N", 0.0026, 0.3306, 0.5747], ["Ga", 0.1651, 0.6672, 0.5352], ["Ga", 0.3335, 0.9996, 0.5349], ["Ga", 0.1657, 0.1669, 0.5347], ["Ga", 0.3333, 0.4997, 0.5347], ["Ga", 0.5005, 0.8343, 0.5349], ["Ga", 0.5016, 0.3337, 0.5343], ["Ga", 0.6686, 0.6685, 0.536], ["Ga", 0.8334, 0.0012, 0.5356], ["Ga", 0.6654, 0.165, 0.5356], ["Ga", 0.8337, 0.4997, 0.5368], ["Ga", 0.9999, 0.8335, 0.5351], ["Ga", 0.0002, 0.3325, 0.5347], ["N", 0.0, 0.5, 0.5216], ["N", 0.1667, 0.8333, 0.5216], ["N", 0.0, 0.0, 0.5216], ["N", 0.1667, 0.3333, 0.5216], ["N", 0.3333, 0.6667, 0.5216], ["N", 0.3333, 0.1667, 0.5216], ["N", 0.5, 0.5, 0.5216], ["N", 0.6667, 0.8333, 0.5216], ["N", 0.5, 0.0, 0.5216], ["N", 0.6667, 0.3333, 0.5216], ["N", 0.8333, 0.6667, 0.5216], ["N", 0.8333, 0.1667, 0.5216], ["Ga", 0.0, 0.5, 0.4805], ["Ga", 0.1667, 0.8333, 0.4805], ["Ga", 0.0, 0.0, 0.4805], ["Ga", 0.1667, 0.3333, 0.4805], ["Ga", 0.3333, 0.6667, 0.4805], ["Ga", 0.3333, 0.1667, 0.4805], ["Ga", 0.5, 0.5, 0.4805], ["Ga", 0.6667, 0.8333, 0.4805], ["Ga", 0.5, 0.0, 0.4805], ["Ga", 0.6667, 0.3333, 0.4805], ["Ga", 0.8333, 0.6667, 0.4805], ["Ga", 0.8333, 0.1667, 0.4805], ["N", 0.1667, 0.6667, 0.467], ["N", 0.3333, 1.0, 0.467], ["N", 0.1667, 0.1667, 0.467], ["N", 0.3333, 0.5, 0.467], ["N", 0.5, 0.8333, 0.467], ["N", 0.5, 0.3333, 0.467], ["N", 0.6667, 0.6667, 0.467], ["N", 0.8333, 1.0, 0.467], ["N", 0.6667, 0.1667, 0.467], ["N", 0.8333, 0.5, 0.467], ["N", 0.0, 0.8333, 0.467], ["N", 1.0, 0.3333, 0.467], ["Ga", 0.1667, 0.6667, 0.4259], ["Ga", 0.3333, 1.0, 0.4259], ["Ga", 0.1667, 0.1667, 0.4259], ["Ga", 0.3333, 0.5, 0.4259], ["Ga", 0.5, 0.8333, 0.4259], ["Ga", 0.5, 0.3333, 0.4259], ["Ga", 0.6667, 0.6667, 0.4259], ["Ga", 0.8333, 1.0, 0.4259], ["Ga", 0.6667, 0.1667, 0.4259], ["Ga", 0.8333, 0.5, 0.4259], ["Ga", 0.0, 0.8333, 0.4259], ["Ga", 1.0, 0.3333, 0.4259], ["N", 0.0, 0.5, 0.4124], ["N", 0.1667, 0.8333, 0.4124], ["N", 0.0, 0.0, 0.4124], ["N", 0.1667, 0.3333, 0.4124], ["N", 0.3333, 0.6667, 0.4124], ["N", 0.3333, 0.1667, 0.4124], ["N", 0.5, 0.5, 0.4124], ["N", 0.6667, 0.8333, 0.4124], ["N", 0.5, 0.0, 0.4124], ["N", 0.6667, 0.3333, 0.4124], ["N", 0.8333, 0.6667, 0.4124], ["N", 0.8333, 0.1667, 0.4124], ["Ga", 0.0, 0.5, 0.3713], ["Ga", 0.1667, 0.8333, 0.3713], ["Ga", 0.0, 0.0, 0.3713], ["Ga", 0.1667, 0.3333, 0.3713], ["Ga", 0.3333, 0.6667, 0.3713], ["Ga", 0.3333, 0.1667, 0.3713], ["Ga", 0.5, 0.5, 0.3713], ["Ga", 0.6667, 0.8333, 0.3713], ["Ga", 0.5, 0.0, 0.3713], ["Ga", 0.6667, 0.3333, 0.3713], ["Ga", 0.8333, 0.6667, 0.3713], ["Ga", 0.8333, 0.1667, 0.3713], ["N", 0.1667, 0.6667, 0.3579], ["N", 0.3333, 1.0, 0.3579], ["N", 0.1667, 0.1667, 0.3579], ["N", 0.3333, 0.5, 0.3579], ["N", 0.5, 0.8333, 0.3579], ["N", 0.5, 0.3333, 0.3579], ["N", 0.6667, 0.6667, 0.3579], ["N", 0.8333, 1.0, 0.3579], ["N", 0.6667, 0.1667, 0.3579], ["N", 0.8333, 0.5, 0.3579], ["N", 0.0, 0.8333, 0.3579], ["N", 1.0, 0.3333, 0.3579], ["H", 0.3333, 1.0, 0.3364], ["H", 0.1667, 0.1667, 0.3364], ["H", 0.3333, 0.5, 0.3364], ["H", 0.5, 0.8333, 0.3364], ["H", 0.6667, 0.6667, 0.3364], ["H", 0.6667, 0.1667, 0.3364], ["H", 0.8333, 0.5, 0.3364], ["H", 0.0, 0.8333, 0.3364], ["H", 1.0, 0.3333, 0.3364], ["Ga", 0.9998, 0.4957, 0.0021], ["Ga", 0.1713, 0.8319, 0.0001], ["Ga", 0.0079, 1.0, 0.9989], ["Ga", 0.165, 0.3303, 0.999], ["Ga", 0.3346, 0.6649, 0.0038], ["Ga", 0.3338, 0.1693, 0.0017], ["Ga", 0.4985, 0.4992, 0.001], ["Ga", 0.6651, 0.8297, 0.999], ["Ga", 0.4926, 0.9951, 0.0006], ["Ga", 0.6649, 0.332, 0.9993], ["Ga", 0.8364, 0.6735, 0.9986], ["Ga", 0.8374, 0.1638, 0.9961], ["N", 0.1686, 0.6666, 0.0143], ["N", 0.3299, 0.003, 0.0149], ["N", 0.168, 0.1674, 0.0144], ["N", 0.3306, 0.4946, 0.0145], ["N", 0.5029, 0.8349, 0.0143], ["N", 0.5002, 0.3346, 0.0138], ["N", 0.6671, 0.6654, 0.0132], ["N", 0.835, 0.9955, 0.0112], ["N", 0.6674, 0.1637, 0.0112], ["N", 0.8318, 0.5014, 0.012], ["N", 0.0048, 0.8329, 0.014], ["N", 0.9983, 0.3273, 0.0135], ["Ga", 0.1668, 0.6674, 0.0551], ["Ga", 0.3323, 0.0003, 0.0553], ["Ga", 0.1666, 0.1667, 0.0547], ["Ga", 0.3323, 0.4979, 0.055], ["Ga", 0.5015, 0.8344, 0.055], ["Ga", 0.5, 0.3336, 0.0548], ["Ga", 0.6673, 0.6669, 0.0543], ["Ga", 0.8338, 0.9996, 0.0532], ["Ga", 0.6677, 0.1664, 0.0534], ["Ga", 0.8326, 0.5009, 0.0539], ["Ga", 0.0007, 0.8337, 0.0544], ["Ga", 0.9998, 0.3313, 0.0542], ["N", 0.0, 0.5, 0.068], ["N", 0.1667, 0.8333, 0.068], ["N", 0.0, 0.0, 0.068], ["N", 0.1667, 0.3333, 0.068], ["N", 0.3333, 0.6667, 0.068], ["N", 0.3333, 0.1667, 0.068], ["N", 0.5, 0.5, 0.068], ["N", 0.6667, 0.8333, 0.068], ["N", 0.5, 0.0, 0.068], ["N", 0.6667, 0.3333, 0.068], ["N", 0.8333, 0.6667, 0.068], ["N", 0.8333, 0.1667, 0.068], ["Ga", 0.0, 0.5, 0.1092], ["Ga", 0.1667, 0.8333, 0.1092], ["Ga", 0.0, 0.0, 0.1092], ["Ga", 0.1667, 0.3333, 0.1092], ["Ga", 0.3333, 0.6667, 0.1092], ["Ga", 0.3333, 0.1667, 0.1092], ["Ga", 0.5, 0.5, 0.1092], ["Ga", 0.6667, 0.8333, 0.1092], ["Ga", 0.5, 0.0, 0.1092], ["Ga", 0.6667, 0.3333, 0.1092], ["Ga", 0.8333, 0.6667, 0.1092], ["Ga", 0.8333, 0.1667, 0.1092], ["N", 0.1667, 0.6667, 0.1226], ["N", 0.3333, 1.0, 0.1226], ["N", 0.1667, 0.1667, 0.1226], ["N", 0.3333, 0.5, 0.1226], ["N", 0.5, 0.8333, 0.1226], ["N", 0.5, 0.3333, 0.1226], ["N", 0.6667, 0.6667, 0.1226], ["N", 0.8333, 1.0, 0.1226], ["N", 0.6667, 0.1667, 0.1226], ["N", 0.8333, 0.5, 0.1226], ["N", 0.0, 0.8333, 0.1226], ["N", 1.0, 0.3333, 0.1226], ["Ga", 0.1667, 0.6667, 0.1637], ["Ga", 0.3333, 1.0, 0.1637], ["Ga", 0.1667, 0.1667, 0.1637], ["Ga", 0.3333, 0.5, 0.1637], ["Ga", 0.5, 0.8333, 0.1637], ["Ga", 0.5, 0.3333, 0.1637], ["Ga", 0.6667, 0.6667, 0.1637], ["Ga", 0.8333, 1.0, 0.1637], ["Ga", 0.6667, 0.1667, 0.1637], ["Ga", 0.8333, 0.5, 0.1637], ["Ga", 0.0, 0.8333, 0.1637], ["Ga", 1.0, 0.3333, 0.1637], ["N", 0.0, 0.5, 0.1772], ["N", 0.1667, 0.8333, 0.1772], ["N", 0.0, 0.0, 0.1772], ["N", 0.1667, 0.3333, 0.1772], ["N", 0.3333, 0.6667, 0.1772], ["N", 0.3333, 0.1667, 0.1772], ["N", 0.5, 0.5, 0.1772], ["N", 0.6667, 0.8333, 0.1772], ["N", 0.5, 0.0, 0.1772], ["N", 0.6667, 0.3333, 0.1772], ["N", 0.8333, 0.6667, 0.1772], ["N", 0.8333, 0.1667, 0.1772], ["Ga", 0.0, 0.5, 0.2183], ["Ga", 0.1667, 0.8333, 0.2183], ["Ga", 0.0, 0.0, 0.2183], ["Ga", 0.1667, 0.3333, 0.2183], ["Ga", 0.3333, 0.6667, 0.2183], ["Ga", 0.3333, 0.1667, 0.2183], ["Ga", 0.5, 0.5, 0.2183], ["Ga", 0.6667, 0.8333, 0.2183], ["Ga", 0.5, 0.0, 0.2183], ["Ga", 0.6667, 0.3333, 0.2183], ["Ga", 0.8333, 0.6667, 0.2183], ["Ga", 0.8333, 0.1667, 0.2183], ["N", 0.1667, 0.6667, 0.2318], ["N", 0.3333, 1.0, 0.2318], ["N", 0.1667, 0.1667, 0.2318], ["N", 0.3333, 0.5, 0.2318], ["N", 0.5, 0.8333, 0.2318], ["N", 0.5, 0.3333, 0.2318], ["N", 0.6667, 0.6667, 0.2318], ["N", 0.8333, 1.0, 0.2318], ["N", 0.6667, 0.1667, 0.2318], ["N", 0.8333, 0.5, 0.2318], ["N", 0.0, 0.8333, 0.2318], ["N", 1.0, 0.3333, 0.2318], ["H", 0.3333, 1.0, 0.2532], ["H", 0.1667, 0.1667, 0.2532], ["H", 0.3333, 0.5, 0.2532], ["H", 0.5, 0.8333, 0.2532], ["H", 0.6667, 0.6667, 0.2532], ["H", 0.6667, 0.1667, 0.2532], ["H", 0.8333, 0.5, 0.2532], ["H", 0.0, 0.8333, 0.2532], ["H", 1.0, 0.3333, 0.2532], ["O", 0.8809, 0.0235, 0.8591], ["O", 0.8594, 0.2171, 0.8338], ["O", 0.0428, 0.8447, 0.915], ["Si", 0.9162, 0.4213, 0.6925], ["Si", 0.7722, 0.1152, 0.9324], ["Si", 0.6919, 0.0971, 0.8297], ["Si", 0.1847, 0.1707, 0.9476], ["O", 0.1003, 0.7603, 0.9607], ["O", 0.5085, 0.3378, 0.8186], ["O", 0.6335, 0.4596, 0.6937], ["Si", 0.2834, 0.5835, 0.8116], ["Si", 0.199, 0.9729, 0.8389], ["N", 0.686, 0.8088, 0.768], ["P", 0.9047, 0.8238, 0.8103], ["O", 0.2337, 0.3364, 0.6264], ["O", 0.5084, 0.8228, 0.6751], ["O", 0.5577, 0.5652, 0.7932], ["Si", 0.3296, 0.0746, 0.7055], ["Si", 0.4731, 0.1851, 0.8068], ["N", 0.4029, 0.2465, 0.7173], ["O", 0.7953, 0.7156, 0.8318], ["O", 0.1927, 0.6349, 0.9243], ["O", 0.3144, 0.6906, 0.8764], ["N", 0.7683, 0.2352, 0.9115], ["N", 0.3244, 0.4633, 0.8256], ["Si", 0.8036, 0.7582, 0.7541], ["O", 0.6236, 0.0351, 0.9503], ["O", 0.5967, 0.2724, 0.8724], ["O", 0.488, 0.5212, 0.9615], ["O", 0.1931, 0.3751, 0.7246], ["O", 0.9862, 0.883, 0.6764], ["O", 0.0151, 0.4854, 0.9647], ["Si", 0.7297, 0.4837, 0.7213], ["O", 0.1145, 0.4887, 0.621], ["P", 0.7771, 0.9669, 0.7854], ["Si", 0.1384, 0.4686, 0.654], ["O", 0.0515, 0.8626, 0.8224], ["O", 0.5254, 0.3739, 0.9151], ["O", 0.8352, 0.6902, 0.8844], ["O", 0.0248, 0.1134, 0.7052], ["N", 0.6479, 0.0447, 0.8648], ["O", 0.6315, 0.2739, 0.6276], ["Si", 0.9767, 0.1756, 0.8444], ["Si", 0.4683, 0.9869, 0.9396], ["O", 0.1564, 0.8762, 0.6324], ["Si", 0.3451, 0.7132, 0.6805], ["N", 0.0777, 0.0074, 0.9613], ["O", 0.4408, 0.0532, 0.7253], ["O", 0.8778, 0.1594, 0.9587], ["Si", 0.5, 0.2648, 0.9402], ["Si", 0.0613, 0.6079, 0.9432], ["P", 0.4794, 0.65, 0.9526], ["O", 0.6723, 0.9701, 0.8089], ["O", 0.8548, 0.2472, 0.6249], ["O", 0.443, 0.5161, 0.7038], ["O", 0.4946, 0.463, 0.626], ["O", 0.4635, 0.1175, 0.9245], ["N", 0.8906, 0.9523, 0.8038], ["O", 0.1989, 0.6432, 0.829], ["O", 0.8853, 0.5219, 0.7125], ["Si", 0.5658, 0.9227, 0.6475], ["Si", 0.5223, 0.6754, 0.7773], ["O", 0.6244, 0.321, 0.962], ["O", 0.8589, 0.7399, 0.9618], ["Si", 0.5234, 0.3672, 0.8809], ["O", 0.048, 0.5198, 0.6727], ["O", 0.348, 0.1928, 0.6244], ["O", 0.6144, 0.7831, 0.9605], ["Si", 0.9709, 0.6975, 0.8973], ["O", 0.9376, 0.5819, 0.9214], ["Si", 0.7199, 0.6814, 0.8632], ["O", 0.4697, 0.1804, 0.7733], ["Si", 0.4654, 0.3877, 0.696], ["Si", 0.199, 0.1929, 0.8798], ["Si", 0.3329, 0.5279, 0.724], ["O", 0.3067, 0.6496, 0.7118], ["O", 0.3534, 0.6514, 0.9657], ["O", 0.4246, 0.8728, 0.9151], ["O", 0.3384, 0.0507, 0.6721], ["O", 0.1712, 0.2946, 0.9616], ["O", 0.0713, 0.2054, 0.8164], ["Si", 0.5029, 0.2086, 0.7404], ["Si", 0.7312, 0.2347, 0.6455], ["O", 0.6621, 0.3365, 0.7385], ["O", 0.908, 0.8682, 0.7311], ["O", 0.3617, 0.2925, 0.8718], ["O", 0.0603, 0.6739, 0.8732], ["O", 0.7711, 0.9924, 0.9112], ["O", 0.3715, 0.3221, 0.6675], ["Si", 0.0647, 0.2758, 0.7032], ["O", 0.35, 0.2101, 0.9589], ["O", 0.668, 0.7916, 0.8712], ["O", 0.3067, 0.3141, 0.7855], ["O", 0.8294, 0.0874, 0.7666], ["O", 0.1619, 0.4629, 0.7902], ["O", 0.8869, 0.7411, 0.7823], ["O", 0.0977, 0.2521, 0.869], ["O", 0.8834, 0.715, 0.63], ["Si", 0.3017, 0.9188, 0.6514], ["O", 0.1561, 0.048, 0.8628], ["O", 0.3158, 0.0764, 0.8173], ["O", 0.3024, 0.586, 0.6584], ["O", 0.7275, 0.6046, 0.7404], ["O", 0.1696, 0.9847, 0.7161], ["O", 0.4144, 0.5847, 0.753], ["O", 0.4248, 0.7123, 0.7976], ["Si", 0.1937, 0.3424, 0.8022], ["O", 0.5966, 0.5197, 0.8657], ["Si", 0.2092, 0.7219, 0.858], ["Si", 0.739, 0.9603, 0.878], ["Si", 0.4355, 0.4241, 0.8073], ["O", 0.0016, 0.9956, 0.6269], ["O", 0.3804, 0.9342, 0.968], ["Si", 0.666, 0.1844, 0.885], ["Si", 0.9958, 0.8651, 0.6427], ["O", 0.1065, 0.3255, 0.6706], ["O", 0.2589, 0.7931, 0.6738], ["O", 0.445, 0.6451, 0.9203], ["O", 0.594, 0.1557, 0.8183], ["O", 0.658, 0.0797, 0.6592], ["O", 0.9415, 0.3103, 0.7104], ["O", 0.785, 0.3372, 0.6722], ["P", 0.3628, 0.3292, 0.6356], ["Si", 0.0114, 0.843, 0.9486], ["N", 0.4267, 0.9233, 0.6294], ["Si", 0.3427, 0.7076, 0.9097], ["Si", 0.0192, 0.9636, 0.7068], ["O", 0.1866, 0.1718, 0.9136], ["O", 0.2669, 0.8861, 0.8524], ["O", 0.6505, 0.8755, 0.6272]]}, "definitions": "The barrier for holes is the channel's valence edge less the insulator's, and that for electrons is the insulator's conduction edge less the channel's. By our own rule, the glass's valence edge passes over one filled level for every 20 anions, which in oxides usually puts it 0.2 to 0.7 eV under the highest, and with nitrogen can put it further. Its conduction edge passes over up to as many empty levels that are spread over fewer than ten atoms.", "run_times": ["r²SCAN and HSE06 on the channel's crystal (4 atoms): 11 s on 16 vCPUs (Intel Xeon).", "melt, quench and vibrations of the glass with PET-MAD, 6 runs (118 atoms): 2,451 to 3,202 s each on 4 vCPUs (AMD EPYC).", "r²SCAN relaxation of the glass in the DFT code, 5 runs (118 atoms): 135 to 715 s each on 16 vCPUs (AMD EPYC, Intel Xeon).", "levels of the glass in the DFT code, once with HSE06 and twice with dielectric-dependent PBE0, 5 runs (118 atoms): 357 to 1,189 s each on 16 vCPUs (AMD EPYC, Intel Xeon).", "r²SCAN relaxation of the glass in the DFT code, with no result: 418 s on 16 vCPUs (Intel Xeon).", "melt and quench of the insulator on the channel with PET-MAD, 10 runs (298 atoms): 1,027 to 4,419 s each on 16 vCPUs (AMD EPYC, Intel Xeon).", "r²SCAN relaxation of the stack in the DFT code, 10 runs (388 atoms): 448 to 1,323 s each on 16 vCPUs (AMD EPYC, Intel Xeon)."]}